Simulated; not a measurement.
{"formula": "PbSeO3", "space_group": "P2_1/m", "property": "Seebeck coefficient against doping and temperature", "of": {"carriers": "electrons"}, "method": {"name": "Boltzmann equation at a constant relaxation time, on r²SCAN's bands with spin–orbit coupling", "program": "The DFT code and BoltzTraP2 26.3.1", "known_error": "In our only tests with gaps over 1 eV in r²SCAN, on three oxides and TiCoSb, whose gaps reach 2.2 eV, it fell short of all 14 measured coefficients, typically by a third."}, "notes": ["BoltzTraP2 interpolated the bands from 244 k-points that symmetry leaves distinct, and misses further points near the edges by about 1 meV.", "Each mass is that of one parabolic band with as many electrons and the same conductivity or Seebeck coefficient.", "The values without an axis are for grains of all orientations side by side. In so low a symmetry the axes are the conductivity's principal ones, which are found anew at each doping and temperature.", "While one sign of carrier conducts, the coefficient depends on how the relaxation time changes with energy, and not on its length. The second set of values has scattering in proportion to the density of states, which in doped crystals missed measurements by more, nearly always falling short, and sometimes had the wrong sign.", "Doping only moves the Fermi level in the static crystal's bands, which is crude at 10²¹ per cm³. Phonon drag and polarons are left out, and whether the crystal can be so doped or so heated isn't calculated.", "The remaining notes are on the crystal's structure and ground state.", "The gap in r²SCAN is typically 20 to 30% too narrow, by our tests.", "With spin–orbit coupling a gap in r²SCAN is usually too narrow, so it needn't be nearer the real one than the gap without."], "caution": "Some of these results are doubtful; see the notes after them.", "values": {"net_doping_per_cm3": [1e+18, 1e+19, 1e+20, 1e+21], "seebeck_coefficient_microvolt_per_K": {"300 K": [-458, -264, -100, -38], "600 K": [-554, -357, -175, -79], "900 K": [-630, -433, -246, -121]}, "seebeck_coefficient_with_scattering_by_density_of_states_microvolt_per_K": {"300 K": [-404, -213, -60, 52], "600 K": [-492, -295, -112, 34], "900 K": [-550, -353, -162, -1]}, "seebeck_coefficient_by_axis_microvolt_per_K": {"best conducting": {"300 K": [-457, -263, -98, -35], "600 K": [-551, -354, -172, -78], "900 K": [-628, -431, -244, -122]}, "second": {"300 K": [-459, -265, -100, -31], "600 K": [-553, -356, -173, -63], "900 K": [-622, -425, -236, -97]}, "third": {"300 K": [-460, -266, -103, -68], "600 K": [-565, -369, -190, -124], "900 K": [-662, -465, -281, -168]}}, "conductivity_over_relaxation_time_1e18_per_ohm_m_s": {"300 K": [0.041, 0.4, 3.7, 19], "600 K": [0.035, 0.35, 3.2, 17], "900 K": [0.026, 0.26, 2.4, 15]}, "conductivity_over_relaxation_time_by_axis_1e18_per_ohm_m_s": {"best conducting": {"300 K": [0.057, 0.56, 5.1, 25], "600 K": [0.048, 0.48, 4.4, 23], "900 K": [0.036, 0.36, 3.3, 20]}, "second": {"300 K": [0.05, 0.5, 4.6, 24], "600 K": [0.043, 0.43, 4.0, 21], "900 K": [0.032, 0.32, 2.9, 17]}, "third": {"300 K": [0.015, 0.15, 1.4, 8.3], "600 K": [0.013, 0.13, 1.3, 8.5], "900 K": [0.011, 0.11, 1.1, 8.1]}}, "fermi_level_above_the_conduction_band_bottom_eV": {"300 K": [-0.07, -0.01, 0.09, 0.32], "600 K": [-0.21, -0.08, 0.06, 0.28], "900 K": [-0.38, -0.2, -0.01, 0.23]}, "conductivity_mass_in_electron_masses": {"300 K": [0.7, 0.7, 0.76, 1.5], "600 K": [0.8, 0.81, 0.88, 1.6], "900 K": [1.1, 1.1, 1.2, 1.9]}, "seebeck_mass_in_electron_masses": {"300 K": [0.76, 0.76, 0.77, 1.3], "600 K": [0.8, 0.8, 0.83, 1.4], "900 K": [0.96, 0.97, 1.0, 1.5]}, "highest_power_factor_over_relaxation_time_1e10_W_per_m_K2_s": {"300 K": 3.9, "600 K": 11, "900 K": 22}, "doping_at_that_power_factor_per_cm3": {"300 K": 5e+19, "600 K": 1e+21, "900 K": 1e+21}, "seebeck_coefficient_at_that_power_factor_microvolt_per_K": {"300 K": -140, "600 K": -79, "900 K": -121}, "with_a_coefficient_of_at_least_100_microvolt_per_K": {"highest_power_factor_over_relaxation_time_1e10_W_per_m_K2_s": {"600 K": 10}, "doping_at_that_power_factor_per_cm3": {"600 K": 2e+20}, "seebeck_coefficient_at_that_power_factor_microvolt_per_K": {"600 K": -140}}, "gap_of_these_bands_eV": 3.15}, "structure": {"cell": {"a": 4.568, "b": 5.537, "c": 6.593, "beta": 106.62}, "sites": [["Pb", "2e", 0.1304, 0.25, 0.3019], ["Se", "2e", 0.4096, 0.25, 0.8393], ["O", "2e", 0.7917, 0.25, 0.8798], ["O", "4f", 0.2941, 0.0148, 0.6657]], "relaxed_in": "r²SCAN", "starting_structure": "a measured one from the Crystallography Open Database"}, "ground_state": {"method": "r²SCAN", "program": "dft", "energy_above_hull_meV_per_atom": 0, "magnetic_order": "none"}, "notes_on_the_results": {"notes": ["The bands have a gap of 3.15 eV, against a gap of 3.45 eV without spin–orbit coupling.", "Within 0.3 eV of their bottom, the conduction bands have minima at the zone-boundary point k = (0.5, 0, 0) (one valley). Here k is in the reciprocal axes of the conventional cell. Valleys with a barrier of under 15 meV between them count as one.", "The highest power factor is sought among the dopings of 10¹⁷ to 10²¹ per cm³ that give the coefficient the carriers' own sign, and leave the Fermi level within 0.5 eV of the gap. At 600 and 900 K it is still rising at one of those limits. At 600 K its coefficient is under 100 μV/K in size, so the carriers' own conduction of heat would leave a poor thermoelectric."]}, "run_times": {"this_property": ["r²SCAN+SOC single point with band energies, 3 runs (10 atoms, 60 k-points): from 9 s (bands at 35 k-points) to 21 s (bands at 78 k-points) on 16 vCPUs, summing to 49 s.", "BoltzTraP2, band interpolation and Boltzmann transport (10 atoms, 7 bands, 244 irreducible k-points): 5 s on 4 vCPUs (AMD EPYC).", "BoltzTraP2, band interpolation and search for valleys (10 atoms, 7 bands, 244 irreducible k-points): 3 s on 4 vCPUs (AMD EPYC).", "Together these used 14 vCPU-minutes."]}}